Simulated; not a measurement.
{"formula": "Mn3TeO6", "space_group": "R-3", "property": "infrared spectrum", "method": {"name": "r²SCAN+U (U = 1.7 eV on Mn), from the harmonic vibrations at Γ and the Born charges, with those charges from Berry phases, and with the electronic permittivity in HSE06", "program": "dft", "known_error": "In our tests of r²SCAN on 200 measured infrared and Raman lines of 41 crystals, half of the frequencies were within 1.6% and nine in ten within 7%, soft ones worst, but no intensity was compared with a measurement; none of those tests was on a magnet."}, "notes": ["In our tests HSE06's electronic permittivity was 5% below the measured one in MnO, and 7 to 25% below PBEsol+U's in four oxides.", "By symmetry, the optical modes are 9Ag + 9Eg, seen in Raman spectra alone; and 10Au + 10Eu, seen in infrared spectra alone.", "Only a few kinds of bond are examined in naming a mode's motion, so it may also stretch others.", "The magnetic order has less symmetry than the atoms, and the modes are averaged over its domains, so any splitting that it causes is left out.", "The lines are at their harmonic, transverse frequencies. Stability away from Γ wasn't calculated. Intensities are areas, averaged over directions and for a mole of the formula as it's written. A relative one has the largest as 100, and is null where symmetry forbids the line. Brackets give the direction of the field that is absorbed. Only the main shares of the kinetic energy are given.", "The values leave out spin–orbit coupling.", "The remaining notes are on the crystal's structure and ground state.", "In our tests on oxides of divalent Mn or Ni, the gap in r²SCAN with a U was mostly too narrow, by up to 1.8 eV.", "r²SCAN+U can choose the wrong magnetic order, or give one to a crystal that really has none."], "structure": {"cell": {"a": 8.885, "c": 10.714}, "sites": [["Mn", "18f", 0.0382, 0.264, 0.2134], ["Te", "3a", 0, 0, 0], ["Te", "3b", 0, 0, 0.5], ["O", "18f", 0.0265, 0.1831, 0.889], ["O", "18f", 0.0318, 0.1974, 0.403]], "relaxed_in": "r²SCAN+U (U = 1.7 eV on Mn)", "starting_structure": "a measured one from the Crystallography Open Database"}, "values": {"infrared_active_lines": 20, "strongest_line_cm-1": 383, "its_intensity_km_per_mol": 1662, "total_intensity_km_per_mol": 6165, "highest_polar_longitudinal_frequency_cm-1": 725, "lines": [{"frequency_cm-1": 118, "symmetry": "Eu (⊥ c)", "relative_intensity": 1, "raman_active": false, "kinetic_energy": "Mn 47%, Te 39%"}, {"frequency_cm-1": 122, "symmetry": "Au (∥ c)", "relative_intensity": 0, "raman_active": false, "kinetic_energy": "Mn 57%, Te 32%"}, {"frequency_cm-1": 127, "symmetry": "Eg", "relative_intensity": null, "raman_active": true, "kinetic_energy": "Mn 78%, O 22%"}, {"frequency_cm-1": 144, "symmetry": "Eu (⊥ c)", "relative_intensity": 3, "raman_active": false, "kinetic_energy": "Mn 79%"}, {"frequency_cm-1": 150, "symmetry": "Ag", "relative_intensity": null, "raman_active": true, "kinetic_energy": "Mn 89%"}, {"frequency_cm-1": 162, "symmetry": "Ag", "relative_intensity": null, "raman_active": true, "kinetic_energy": "Mn 93%"}, {"frequency_cm-1": 171, "symmetry": "Au (∥ c)", "relative_intensity": 0, "raman_active": false, "kinetic_energy": "Mn 83%"}, {"frequency_cm-1": 186, "symmetry": "Eg", "relative_intensity": null, "raman_active": true, "kinetic_energy": "Mn 81%, O 19%"}, {"frequency_cm-1": 199, "symmetry": "Eu (⊥ c)", "relative_intensity": 33, "raman_active": false, "kinetic_energy": "Mn 47%, O 35%, Te 17%"}, {"frequency_cm-1": 208, "symmetry": "Ag", "relative_intensity": null, "raman_active": true, "kinetic_energy": "O 77%, Mn 23%"}, {"frequency_cm-1": 211, "symmetry": "Au (∥ c)", "relative_intensity": 7, "raman_active": false, "kinetic_energy": "Te 45%, Mn 41%"}, {"frequency_cm-1": 214, "symmetry": "Eg", "relative_intensity": null, "raman_active": true, "kinetic_energy": "O 69%, Mn 31%"}, {"frequency_cm-1": 228, "symmetry": "Ag", "relative_intensity": null, "raman_active": true, "kinetic_energy": "O 86%"}, {"frequency_cm-1": 235, "symmetry": "Eu (⊥ c)", "relative_intensity": 25, "raman_active": false, "kinetic_energy": "Mn 58%, Te 29%"}, {"frequency_cm-1": 235, "symmetry": "Eg", "relative_intensity": null, "raman_active": true, "kinetic_energy": "O 63%, Mn 37%"}, {"frequency_cm-1": 244, "symmetry": "Au (∥ c)", "relative_intensity": 19, "raman_active": false, "kinetic_energy": "Mn 59%, O 30%"}, {"frequency_cm-1": 258, "symmetry": "Ag", "relative_intensity": null, "raman_active": true, "kinetic_energy": "Mn 76%, O 24%"}, {"frequency_cm-1": 259, "symmetry": "Eg", "relative_intensity": null, "raman_active": true, "kinetic_energy": "Mn 70%, O 30%"}, {"frequency_cm-1": 272, "symmetry": "Au (∥ c)", "relative_intensity": 0, "raman_active": false, "kinetic_energy": "O 96%"}, {"frequency_cm-1": 311, "symmetry": "Eu (⊥ c)", "relative_intensity": 0, "raman_active": false, "kinetic_energy": "O 82%"}, {"frequency_cm-1": 326, "symmetry": "Au (∥ c)", "relative_intensity": 9, "raman_active": false, "kinetic_energy": "O 91%"}, {"frequency_cm-1": 352, "symmetry": "Eu (⊥ c)", "relative_intensity": 1, "raman_active": false, "kinetic_energy": "O 93%"}, {"frequency_cm-1": 383, "symmetry": "Eu (⊥ c)", "relative_intensity": 100, "raman_active": false, "kinetic_energy": "O 70%, Te 27%"}, {"frequency_cm-1": 394, "symmetry": "Au (∥ c)", "relative_intensity": 38, "raman_active": false, "kinetic_energy": "O 68%, Te 26%"}, {"frequency_cm-1": 414, "symmetry": "Eg", "relative_intensity": null, "raman_active": true, "kinetic_energy": "O 99%"}, {"frequency_cm-1": 422, "symmetry": "Ag", "relative_intensity": null, "raman_active": true, "kinetic_energy": "O 98%"}, {"frequency_cm-1": 429, "symmetry": "Ag", "relative_intensity": null, "raman_active": true, "kinetic_energy": "O 99%"}, {"frequency_cm-1": 446, "symmetry": "Eu (⊥ c)", "relative_intensity": 12, "raman_active": false, "kinetic_energy": "O 74%, Te 21%"}, {"frequency_cm-1": 451, "symmetry": "Eg", "relative_intensity": null, "raman_active": true, "kinetic_energy": "O 98%"}, {"frequency_cm-1": 463, "symmetry": "Au (∥ c)", "relative_intensity": 2, "raman_active": false, "kinetic_energy": "O 79%, Te 15%"}, {"frequency_cm-1": 590, "symmetry": "Au (∥ c)", "relative_intensity": 24, "raman_active": false, "kinetic_energy": "O 87%", "motion": "stretches Te–O"}, {"frequency_cm-1": 618, "symmetry": "Eu (⊥ c)", "relative_intensity": 62, "raman_active": false, "kinetic_energy": "O 90%", "motion": "stretches Te–O"}, {"frequency_cm-1": 620, "symmetry": "Eg", "relative_intensity": null, "raman_active": true, "kinetic_energy": "O 100%", "motion": "stretches Te–O"}, {"frequency_cm-1": 641, "symmetry": "Eu (⊥ c)", "relative_intensity": 15, "raman_active": false, "kinetic_energy": "O 93%", "motion": "stretches Te–O"}, {"frequency_cm-1": 663, "symmetry": "Au (∥ c)", "relative_intensity": 19, "raman_active": false, "kinetic_energy": "O 94%", "motion": "stretches Te–O"}, {"frequency_cm-1": 667, "symmetry": "Eg", "relative_intensity": null, "raman_active": true, "kinetic_energy": "O 100%", "motion": "stretches Te–O"}, {"frequency_cm-1": 705, "symmetry": "Ag", "relative_intensity": null, "raman_active": true, "kinetic_energy": "O 99%", "motion": "stretches Te–O"}, {"frequency_cm-1": 708, "symmetry": "Ag", "relative_intensity": null, "raman_active": true, "kinetic_energy": "O 99%", "motion": "stretches Te–O"}]}, "ground_state": {"method": "r²SCAN+U", "program": "dft", "energy_above_hull_meV_per_atom": 9, "magnetic_order": "antiferromagnetic"}, "notes_on_the_results": {"notes": ["The Born charges, as means over directions and each element's atoms, are 2.38 for Mn, 4.95 for Te and −2.02 for O. A line's dipole needn't follow from the mean Born charges, since their principal values run from −2.66 to −1.56 for O."]}, "run_times": {"this_property": ["r²SCAN+U finite-difference Γ-point phonons with their ground state (40 atoms, 36 k-points, spin-polarised): 90 min on 16 vCPUs (AMD EPYC).", "r²SCAN+U single point with Berry-phase polarisation, 44 runs (40 atoms, 75 k-points, spin-polarised): 6.5 to 20 min each on 16 vCPUs, summing to 7.4 h.", "r²SCAN+U single point with Berry-phase polarisation, 17 runs (40 atoms, 75 k-points, spin-polarised): 56 to 59 s each on one H100 GPU, summing to 16 min.", "HSE06 single point (40 atoms, 8 k-points, spin-polarised): 57 s on 16 vCPUs (AMD EPYC).", "HSE06 DFPT permittivity and Born charges with their ground state (40 atoms, 8 k-points, spin-polarised): 41 min on 32 vCPUs (Intel Xeon).", "Together these used 164 vCPU-hours and 16 min of an H100."]}}